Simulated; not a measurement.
{"formula": "Ca3Mo2O7", "space_group": "Cmc2_1", "property": "orbital make-up of the electronic states", "method": {"name": "r²SCAN+U (U = 2.7 eV on Mo), with Löwdin's projections of the states", "program": "our DFT code", "known_error": "In our tests on eleven compounds of Cr to Ni, VASP's U, which acts on other orbitals than our DFT code's, gave the d states 1 to 9 points more of the valence edge, in one made the lowest empty state another band's, and moved the d states' centre up by up to 0.4 eV and the anion's p down by up to 0.6 in the five where those were compared, while another choice of orbitals often changes a share by 10 to 60% of itself."}, "notes": ["Our DFT code projects the states on free atoms' orbitals, made orthogonal by Löwdin's method, and our own script averages over energy, so counts and shares are approximate.", "A shell's centre is the mean energy of the middle 80% of its filled states, over all its element's atoms, and its marks are the means around their 10% and 90% points. Its count includes its share of the bonds, so a formally empty shell has one too.", "What a shell has below the lowest energy that is counted, as in the 2s bands of N, O and F, is left out, so its count can be short.", "Energies are from the valence-band top, and states are counted down to −12 eV. A shell may have gaps between its marks, so its centre is a mean and needn't be a level. Weight in a distant band can pull a mark far out, and the centre too.", "The U lowers the filled states of the shell that it acts on and raises the empty ones, so these figures depend on its size.", "The shares of the highest filled and the lowest empty state are means over any states that are degenerate with them. Those within 0.3 eV can differ, since a flatter band nearby can outweigh that state.", "The rest of the states lies in shells that aren't named, such as most elements' outer s, or in no orbital, as between the atoms. Most metals' empty p shells aren't projected on, so their neighbours' counts and shares take in part of that weight.", "The empty d shell of Ca is projected on for the shares, and not for the counts.", "The d shell of Ca is wide enough to take in part of the neighbours' states, so its weight in the filled states can be too high.", "The remaining notes are on the crystal's structure and ground state.", "The gap in r²SCAN+U may be too narrow, but a U on Mo or W can also open a gap in a crystal that is really a metal.", "r²SCAN+U can choose the wrong magnetic order, or give one to a crystal that really has none."], "caution": "The crystal's structure or ground state is in some doubt; see the notes after the results.", "structure": {"cell": {"a": 19.358, "b": 5.535, "c": 5.687}, "sites": [["Ca", "4a", 0, 0.2346, 0], ["Ca", "8b", 0.1888, 0.2424, 0.1084], ["Mo", "8b", 0.1009, 0.2514, 0.5555], ["O", "4a", 0, 0.3444, 0.5842], ["O", "8b", 0.0798, 0.0556, 0.2641], ["O", "8b", 0.1199, 0.4468, 0.843], ["O", "8b", 0.2, 0.1631, 0.5186]], "relaxed_in": "r²SCAN+U (U = 2.7 eV on Mo)", "starting_structure": "a calculated one from the Materials Project"}, "values": {"filled_shells": {"Mo 4d": {"electrons_per_atom": 3.8, "centre_eV": -3.99, "lower_mark_eV": -6.2, "upper_mark_eV": -0.3}, "O 2p": {"electrons_per_atom": 5.1, "centre_eV": -3.71, "lower_mark_eV": -5.8, "upper_mark_eV": -2.0}}, "shares_within_0.3_eV_of_the_valence_band_top_percent": {"Mo 4d": 51, "O 2p": 44, "Ca 3d": 3, "the rest": 3}, "shares_within_0.3_eV_of_the_conduction_band_bottom_percent": {"Mo 4d": 72, "O 2p": 21, "Ca 3d": 4, "the rest": 3}, "shares_of_the_highest_filled_state_percent": {"Mo 4d": 49, "O 2p": 47, "Ca 3d": 2, "the rest": 2}, "shares_of_the_lowest_empty_state_percent": {"Mo 4d": 71, "O 2p": 20, "Ca 3d": 5, "the rest": 3}}, "ground_state": {"method": "r²SCAN+U", "program": "our DFT code", "energy_above_hull_meV_per_atom": 12, "magnetic_order": "antiferromagnetic"}, "notes_on_the_results": {"notes": ["The remaining notes are on the crystal's structure and ground state.", "The electrons with a U may settle in several states, and this is the lowest that a search found in this cell."]}, "run_times": {"this_property": ["Our DFT code, r²SCAN+U single point with density of states, 2 runs (24 atoms, 5×5×5 k-mesh, 1,210-point k-mesh for the density of states, spin-polarised): 3.9 to 5.6 min each on 16 vCPUs (AMD EPYC).", "Of these, the runs added for the analysis of the shells (methods run: r²SCAN+U) used 62 vCPU-minutes.", "Of these, the runs added for the analysis of the band edges (methods run: r²SCAN+U) used 89 vCPU-minutes.", "A calculation may also rest on runs that weren't added for it."]}}